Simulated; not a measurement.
{"formula": "La2AuSb4", "space_group": "P-4m2", "property": "Bader charges", "method": {"name": "r²SCAN+rVV10, with Bader's analysis of the density", "program": "our DFT code", "known_error": "In our tests on over 100 crystals, our DFT code's and VASP's mean charges of an element differed by 0.01 e in the median, and by about 0.3 e at most, in perchlorates, where our DFT code's match a calculation with all the electrons."}, "notes": ["A Bader charge is not an oxidation state: in a salt it's usually smaller, and in an alloy it also counts how the atoms share the space.", "Our own script averages the atoms' charges, and gives any maximum of the density on a bond between two like atoms of a non-metal or metalloid to those atoms.", "Electrons between the atoms, as in an electride, count as an atom's unless the density has a maximum there.", "The values leave out spin–orbit coupling."], "values": {"mean_charges_e": {"La": 1.54, "Au": -0.94, "Sb": -0.54}, "mean_basin_volumes_Å3": {"La": 22.8, "Au": 25.1, "Sb": 32.8}}, "structure": {"cell": {"a": 4.492, "c": 10.004}, "sites": [["La", "2g", 0, 0.5, 0.2412], ["Au", "1a", 0, 0, 0], ["Sb", "1c", 0.5, 0.5, 0.5], ["Sb", "1d", 0, 0, 0.5], ["Sb", "2g", 0, 0.5, 0.8497]], "relaxed_in": "r²SCAN+rVV10", "starting_structure": "a calculated one from the Alexandria database"}, "ground_state": {"method": "r²SCAN+rVV10", "program": "our DFT code", "energy_above_hull_meV_per_atom": 22, "magnetic_order": "none"}, "run_times": {"this_property": ["Our DFT code, r²SCAN+rVV10 single point with Bader charges (7 atoms, 432 k-points): 30 s on 4 vCPUs (AMD EPYC)."]}}